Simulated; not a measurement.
{"formula": "LaZn7Al5", "space_group": "Imm2", "property": "Bader charges", "method": {"name": "r²SCAN, with Bader's analysis of the density", "program": "our DFT code", "known_error": "In our tests on over 100 crystals, our DFT code's and VASP's mean charges of an element differed by 0.01 e in the median, and by about 0.3 e at most, in perchlorates, where our DFT code's match a calculation with all the electrons."}, "notes": ["Sites are numbered by element in the order of the structure's list, and are given only where an element's atoms differ by 0.05 e or more.", "A Bader charge is not an oxidation state: in a salt it's usually smaller, and in an alloy it also counts how the atoms share the space.", "Our own script averages the atoms' charges, and gives any maximum of the density on a bond between two like atoms of a non-metal or metalloid to those atoms.", "Electrons between the atoms, as in an electride, count as an atom's unless the density has a maximum there."], "values": {"mean_charges_e": {"La": 1.34, "Zn": -0.52, "Al": 0.46}, "charges_of_unlike_sites_e": {"Zn1": -0.31, "Zn2": -0.37, "Zn3": -0.68, "Zn4": -0.7, "Zn5": -0.43, "Al1": 0.21, "Al2": 0.52}, "mean_basin_volumes_Å3": {"La": 22.1, "Zn": 18.0, "Al": 14.2}}, "structure": {"cell": {"a": 5.575, "b": 8.909, "c": 8.814}, "sites": [["La", "2a", 0, 0, 0], ["Zn", "2a", 0, 0, 0.3532], ["Zn", "2a", 0, 0, 0.6401], ["Zn", "2b", 0, 0.5, 0.2815], ["Zn", "4d", 0, 0.2791, 0.4979], ["Zn", "4d", 0, 0.3572, 0.9954], ["Al", "2b", 0, 0.5, 0.7211], ["Al", "8e", 0.2479, 0.2548, 0.2464]], "relaxed_in": "r²SCAN", "starting_structure": "a calculated one from the Alexandria database"}, "ground_state": {"method": "r²SCAN", "program": "our DFT code", "energy_above_hull_meV_per_atom": 66, "magnetic_order": "none"}, "run_times": {"this_property": ["Our DFT code, r²SCAN single point with Bader charges (13 atoms, 384 k-points): 17 s on 16 vCPUs (AMD EPYC)."]}}